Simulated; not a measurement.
{"fragment": "SiF2I", "formula": "SiF2I", "face": "IrSi(011)", "about": "Part of a network of reactions for the thermal atomic layer deposition of IrSi on itself. The slab was cut from the crystal at rev-vdW-DF2's lattice (a = 5.556, b = 3.295, c = 6.265 Å), and is 7.4 Å thick, with its lowest 50% of atoms held and Si outermost. In rev-vdW-DF2 it had the lowest surface energy, by only 1 to 3%, of 38 endings of 9 low-index faces that aren't polar, each in its smallest cell, at chemical potentials midway between those of the film's equilibria with its two neighbouring solids. In rev-vdW-DF2's tests of this slab with Cl, CO and an adatom, a finer k-mesh than the energies' moved an energy of adsorption by up to 0.03 eV (1.6%), and more held layers by 0.07 eV (4.1%), where the percentages are of those energies' mean size.", "method": "Plane-wave PAW DFT. rev-vdW-DF2 made the structures and vibrations, from starts that learned potentials proposed, and r²SCAN+rVV10, optB88-vdW and RPBE are single points on those structures. optB88-vdW is close kin to rev-vdW-DF2, so their agreement shows little, and RPBE has no dispersion, so it binds large fragments too weakly. A star marks what is adsorbed. Each fragment is alone in its cell on a clean face, where a film that grows is crowded and rough. Energies are electronic, with no zero-point energy unless they say so. The slab is Ir48Si48, with its lowest 48 atoms held, in a cell of 1.57 nm² by 22.5 Å, with a dipole correction. Its k-mesh is 2×2 shifted for structures and 2×2 shifted for energies, which are extrapolated from a Gaussian smearing of 0.2 eV. Each energy had a search for lower electronic states. rev-vdW-DF2's also tested for a magnet, and the other methods have spin only where it found one. Free molecules and solids were relaxed in rev-vdW-DF2 too, in cells and meshes of their own, and each method has one cutoff for them and the slab. Atoms count as bonded within 1.22 times the sum of their covalent radii plus 0.1 Å, and hollows of different stacking aren't told apart. Wavenumbers are with the slab held still, so by the reduced mass the stretch of a bond to one of its atoms is too low, by up to about half where that atom is much the lighter.", "search": "The learned potential PET-MAD relaxed 112 starts, which were made by docking it at random sites. It then tried 64 changes to the lowest. Another learned potential relaxed 144 more starts. DFT relaxed 5 of the proposed structures.", "known_errors": ["Against 9 binding energies of H, O and small molecules on Ru, Rh and Ir, derived from measurements, the mean absolute error was 0.33 eV (29% of the mean size) in rev-vdW-DF2, 0.49 (43%) in r²SCAN+rVV10, 0.33 (29%) in optB88-vdW and 0.29 (25%) in RPBE. In rev-vdW-DF2, all of them were too strong. RPBE's error is mostly that of NH₃ and two alkanes, which it binds too weakly or not at all. In rev-vdW-DF2, 7 differences between them of over 0.2 eV (0.61 on average) were 25% off, and 100% had the right sign. So rev-vdW-DF2 missed our pass mark (0.2 eV and 25%, with differences under 50% off and 85% right in sign). Trends between faces are barely tested. No measured case had a halogen, a precursor or a large ligand, or was on Mo or a compound.", "A random 75 early fragments were searched again, about three times as hard and from another seed. In rev-vdW-DF2 that found a state over 0.1 eV lower (3% of a mean formation energy) in 6 of them, by at most 0.8 eV. The larger ones among them had had about 50 to 65 starts on PET-MAD, where later ones have 112."], "first_starts_that_became_something_else_on_PET-MAD": {"SiF2* + I*": 26, "SiFI* + F*": 5, "SiF* + F* + I*": 2, "SiI* + 2 F*": 1}, "formation_energy_eV": {"reaction": "2 HF(g) + SiH4(g) + HI(g) → SiF2I* + 3.5 H2(g)", "rev-vdW-DF2": -4.81, "r²SCAN+rVV10": -5.23, "optB88-vdW": -4.91, "RPBE": -3.68, "range": "1.55 eV, 33% of their mean size (0.42 eV without RPBE)", "signs": "agree"}, "in_rev-vdW-DF2": {"bonded": "Si to 1 Ir; I to 1 Si", "bonds_to_the_slab_Å": {"Si2–Ir(s)": [2.29], "I4–Si(s)": [2.7]}, "own_bonds_Å": {"F1–Si2": 1.61, "Si2–F3": 1.61, "Si2–I4": 2.68}, "bader_charge_e": 0.26, "bader_charges_e": {"F1": -0.86, "Si2": 2.33, "F3": -0.86, "I4": -0.35}, "work_function_eV": {"clean": 4.95, "with_it": 5.06}, "d_band_centre_of_the_bonded_atoms_when_clean_eV": -2.08, "largest_move_of_a_slab_atom_Å": 0.36, "wavenumbers_cm-1": "29 44 47 94 151 155 174 195 309 381 797 839", "poses_and_their_eV_above_it_on_the_structures_mesh": [["Si to 1 Ir; I to 1 Si", 0.0], ["Si to 1 Ir; I to 1 Si", 0.15]], "structure_Å": "F1 0.00 0.00 2.32; Si2 0.25 1.46 1.69; F3 -0.36 2.44 2.82; I4 2.77 1.75 2.57; Ir(s) -0.37 1.91 -0.47; Si(s) 3.61 1.16 0.07"}, "doubts": ["Some of these results are doubtful; see the notes after them."], "notes_on_the_results": {"doubts": ["In DFT 1 of its 5 starts didn't stay whole, and the lowest of those became SiF2* + I*, so this minimum may be a high and short-lived one, whose energy is no guide to how strongly the face binds it."]}, "run_times": ["a search for a fragment's poses with the learned potential PET-MAD (100 atoms): 535 s on 16 vCPUs (AMD EPYC).", "relaxations with a learned potential, and not DFT (100 atoms): 23 s on one shared H100.", "rev-vdW-DF2 relaxation of a slab, 6 runs (96 to 100 atoms): 55 to 252 s each on 16 vCPUs (AMD EPYC).", "rev-vdW-DF2 single point on a slab, with a search for lower electronic states, 3 runs (96 to 100 atoms): 24 to 241 s each on 16 vCPUs (AMD EPYC).", "r²SCAN+rVV10 single point on a slab, with a search for lower electronic states, 2 runs (96 to 100 atoms): 126 to 159 s each on 16 vCPUs (AMD EPYC).", "optB88-vdW single point on a slab, with a search for lower electronic states, 2 runs (96 to 100 atoms): 24 to 35 s each on 16 vCPUs (AMD EPYC).", "RPBE single point on a slab, with a search for lower electronic states, 2 runs (96 to 100 atoms): 22 to 33 s each on 16 vCPUs (AMD EPYC).", "rev-vdW-DF2 force constants of an adsorbate by finite differences in the DFT code (100 atoms): 686 s on 16 vCPUs (Intel Xeon)."]}